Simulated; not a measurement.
{"title": "A matched pair for the selective deposition of HfO₂: HfCl₄, with BuNH₂ as the inhibitor, on W(110) and on SiO₂", "precursor": "HfCl₄ [hafnium tetrachloride]", "inhibitor": "BuNH₂ [butylamine]", "co-reactant": "H₂O [water]", "series": ["Selective deposition: HfCl₄ [hafnium tetrachloride], after each inhibitor, on two surfaces. The first is bare W(110), and the second is amorphous SiO₂ with 4.1 OH per nm²"], "method": "Plane-wave PAW DFT, on periodic slabs. Learned potentials quenched any glass and proposed the poses and paths, and r²SCAN+rVV10 refined the lowest, so it gives the structures, bond lengths and charges. The other functionals' energies are single points on those structures, with hybrids only where the slab has a gap. A lower pose or path may exist, and only a few sorts of first reaction were searched. On a layer those were up to three sorts at what is left of the surface, and one attack on the inhibitor.", "known_errors": "Such calculations failed our test of whether they predict a measured selectivity. A kinetic rule, which we fixed beforehand, turned their energies into a call of growth on one surface, on the other, or with no selectivity. It was right for 22 of 50 published cases (44%), where always saying “no selectivity” is right for 25. Of the 25 selective cases it got 6 and had 3 backwards, and it called 9 of the other 25 selective. Where all the functionals agreed it was right for 19 of 38. On 24 further cases it got 11, as does that same guess. This tests the slabs, the energies and that rule together, and says nothing of any one energy's accuracy. The simpler comparisons of rates that are given here weren't tested themselves, and neither they nor the methods' agreement should be read as a forecast of whether or where a film grows. Each surface is one small, ideal patch, which is taken to stay as it is. A rate is that of the most reactive site that was found, however scarce, so a face with few such sites can seem as reactive as one with many. Steps, grain boundaries, dirt, later reactions, the precursor's decomposition in the gas and the growth of nuclei are left out, so a ratio of first steps' rates isn't a film's selectivity. This method's transition states missed our check against measurements: r²SCAN+rVV10 put 18 of 19, mostly of small molecules on silicon and metals, lower against the gas than experiments do, and was off by 0.38 eV on average (76% of their mean size, or 3.7 decades in a rate at 250 °C), and rev-vdW-DF2 by 0.30 eV (59%). A second check judged r²SCAN+rVV10's mean errors by pass marks that we fixed beforehand. Its measurements are mostly of small molecules, and its desorptions mostly of weakly bound ones, near 200 K. The 55 free-energy barriers to desorption from metals were 22% off, mostly too high, which passes, but is no better than guessing one value for all (rev-vdW-DF2 was 30% off, mostly too low, and misses). Without Au and Ag r²SCAN+rVV10's error is 32%, which would miss. The 31 on bare oxides and graphite were 18% off, which passes (rev-vdW-DF2 was 29% off, and misses). The 20 prefactors of desorption were 1.5 decades off, mostly too high, which only just passes, but is no better than guessing one value for all. The 16 free-energy barriers to a first reaction on metals were 26% off, mostly too low, which misses (rev-vdW-DF2 was 26% off, mostly too low, and misses). The 14 free-energy barriers to a layer's decomposition on metals were 51% off, mostly too high, which misses, and is no better than guessing one value for all (rev-vdW-DF2 was 50% off, and misses). The worst was four times too high, in a perfect layer that left its fragments no free site, and 3 more layers gave no value. The 10 chances that a precursor reacts at a collision were 4.2 decades off, too high in 8, which misses, and is no better than guessing one value for all (rev-vdW-DF2 was 4.0 decades off, too high in 8, and misses). About half of those references are our estimates from the dose that saturates a face, whereas the calculation is for its best site. The 12 chances that H₂ or CH₄ reacts at a collision with a metal were 1.6 decades off, too high in 12, which passes (rev-vdW-DF2 was 1.0 decades off, too high in 10, and passes). The 43 full layers' densities were 27% off, which misses. On metals the outcome was right for 42 of 43 molecules that react on heating, and 18 of 27 that leave whole, which misses. Another 5 of its slowest cases hadn't ended. No rate was checked for a precursor of Mo, Ru or Hf, on a native oxide, or for any precursor on a layer. The SiO₂ slab isn't in its lowest form. The values here count from the slab as it was prepared, unless they say otherwise.", "definitions": "Energies are electronic ones, in eV, with no zero-point term. A binding energy, a top and a reaction energy count from the surface and the molecule apart, and are negative where they lie lower. A reaction's top is its highest saddle, or what stands in for one, and its products may lie higher still. Its barrier is that top above the whole molecule's bound state, as it's given. No barrier was searched between that state and the gas or a path's start, so the desorption barrier is taken as the binding's size. A reaction's values are those of the site where its path was followed, and its product may lie lower at another. A table of the fastest reaction's rates takes each method's own fastest at each temperature. But on a layer each reaction's way in from the gas was followed too, and gives the top where it's the harder step. A layer's loss counts from the intact layer, with any co-reactant apart. It's that of one of the better-held molecules, so a weaker one may go sooner, and the last ones later. A method that has no value for it is given r²SCAN+rVV10's in the fates. Those and the uptakes are a freshly dosed layer's, before any co-reactant. A star marks what is bound to the surface, and ·H a molecule or ligand that has taken up a hydrogen.", "rates": {"about": "Rates are by transition-state theory, from each named method's energies on r²SCAN+rVV10's structures, with a value for each temperature. The spread is the range of the methods' logarithms. rev-vdW-DF2 and optB88-vdW are close kin, so their agreement shows little. Gases are ideal, with their translation, rigid rotation, symmetry number and spin. Calculated vibrations are r²SCAN+rVV10's harmonic ones, of the whole molecule and of the surface's light atoms that it engages. A small imaginary one counts as real, and any under 50 cm⁻¹ is raised to that. Vibrations from the clean face are r²SCAN+rVV10's harmonic ones for the same sort of state without the inhibitor, so they leave out any entropy that crowding takes. Estimated vibrations come from a rule of ours, which turns a gas's rigid motions into soft vibrations and is fitted to calculated ones, so their prefactors are only typical ones. On 919 calculated states, most of them outside that fit, it misses the free energy's thermal part by 12% on average (about 13-fold in a rate at 280 °C), and by far more with bulky ligands, so it's shifted to match a like calculated state where there is one. Every site is taken to cover 0.2 nm², to match the calculated one, to ignore its neighbours and to trap each molecule that strikes it while it's empty. Desorption follows from that by detailed balance. “At once” marks a constant over kT/h, about 10¹³ s⁻¹, where this theory fails and no spread is given. A reaction's rate is how fast an unreacted site is converted for good, if that were its only reaction. A product can fall back until its by-product leaves, or until a further step uses it up, which is assumed to take a second. Only the time that a site spends unreacted is counted, so a rate can exceed that step's. A layer's group that leaves as a molecule counts as lost only once it's in the gas. An H atom that splits off an arriving molecule on a metal is assumed not to return. The rate includes the wait for a molecule, so it can't exceed the collisions, and methods that all reach that limit may still differ on the barrier. Tunnelling, other conformers and a weakly bound molecule's free gliding are left out, so the spread isn't the whole error. These are single steps on an ideal face, and not rates of growth.", "celsius": [150, 250, 350], "pressures_Pa": {"precursor": 10, "inhibitor": 100, "co-reactant": 100}}, "surfaces": {"W(110)": {"is": "bare W(110)", "work_function_eV": {"r²SCAN+rVV10": 4.99}}, "SiO₂": {"is": "amorphous SiO₂ with 4.1 OH per nm²", "note": "This is one patch of 1.5 nm² of one glass, whose sites differ from each other and from other patches'. It has strained small rings, and hollows about 5 Å deep.", "slab's_band_edges_from_the_vacuum_eV": {"r²SCAN+rVV10": {"highest_filled": -8.15, "lowest_empty": -1.93}, "HSE06-D3(BJ)": {"highest_filled": -9.09, "lowest_empty": -1.75}}}}, "precursor_on_the_clean_surfaces": {"W(110)": {"cell": "1.13 nm², 64 atoms before the gas, 3×3 k-points and 510 eV", "whole_molecule": {"held_by": "4 bonds between its Hf and the face's W and 3 bonds between its Cl and the face's W", "shortest_distances_Å": {"its Hf to the face's W": 2.76, "its Cl to the face's W": 2.51}, "its_most_stretched_bond": "Hf–Cl, by 10%", "bader_charge_of_the_bound_molecule_e": -0.65, "binding_energy_eV": {"r²SCAN+rVV10": -3.09, "rev-vdW-DF2": -2.74, "optB88-vdW": -2.7, "spread": "0.39 eV (13%)"}, "vibrations": "calculated", "desorption": {"log10_prefactor_per_second_at_250_C": 17.4, "log10_rate_constant_per_second": {"r²SCAN+rVV10": [-18.1, -11.3, -6.7], "rev-vdW-DF2": [-14.0, -8.0, -3.9], "optB88-vdW": [-13.5, -7.6, -3.6], "spread": [4.6, 3.7, 3.1]}}}, "fastest_reaction_by_r²SCAN+rVV10_at_250_C": {"equation": "HfCl₄ → HfCl₃* + Cl*", "doubts": ["Some of these results are doubtful; see the notes after them."], "sort": "scission of its Hf–Cl bond", "lengths_at_its_top_Å": {"Hf–Cl, parting": 3.27}, "bader_charge_of_the_gas's_atoms_at_its_end_e": -1.16, "reaction_energy_eV": {"rev-vdW-DF2": -2.66, "optB88-vdW": -2.48}, "vibrations": "calculated", "log10_prefactor_per_second_at_250_C": 12.2, "notes_on_the_results": {"doubts": ["By r²SCAN+rVV10 at 250 °C its product mostly falls back, so its rate rests on the assumed further step, and would be higher if that is quicker, as when its parts move apart on the metal or one of them desorbs."]}}}, "SiO₂": {"cell": "1.45 nm², 101 atoms before the gas, 1×1 k-points and 540 eV", "whole_molecule": {"held_by": "2 bonds between its Hf and the face's O and 2 hydrogen bonds between its Cl and the face's H", "shortest_distances_Å": {"its Hf to the face's O": 2.32, "its Cl to the face's H": 2.36}, "its_most_stretched_bond": "Hf–Cl, by 6%", "bader_charge_of_the_bound_molecule_e": -0.04, "binding_energy_eV": {"r²SCAN+rVV10": -1.32, "rev-vdW-DF2": -1.03, "optB88-vdW": -1.28, "HSE06-D3(BJ)": -1.36, "ωB97M-V": -1.44, "spread": "0.41 eV (31%)"}, "vibrations": "calculated", "desorption": {"log10_prefactor_per_second_at_250_C": 17.4, "log10_rate_constant_per_second": {"r²SCAN+rVV10": [3.0, 5.7, 7.6], "rev-vdW-DF2": [6.4, 8.5, 9.9], "optB88-vdW": [3.5, 6.2, 8.0], "HSE06-D3(BJ)": [2.5, 5.4, 7.3], "ωB97M-V": [1.6, 4.6, 6.7], "spread": [4.8, 3.9, 3.2]}}}, "fastest_reaction_by_r²SCAN+rVV10_at_250_C": {"equation": "O–H* + HfCl₄ → O–HfCl₃* + HCl", "sort": "exchange of its Cl with the face's O–H", "lengths_at_its_top_Å": {"O–H, parting": 1.39, "H–Cl, forming": 1.43, "Hf–O, forming": 2.1}, "reaction_energy_with_the_by_product_in_the_gas_eV": {"r²SCAN+rVV10": -0.56, "rev-vdW-DF2": -0.43, "optB88-vdW": -0.59, "HSE06-D3(BJ)": -0.66, "ωB97M-V": -0.67, "spread": "0.24 eV (43%)"}, "desorption_barrier_of_the_by_product_eV": {"r²SCAN+rVV10": 0.5, "rev-vdW-DF2": 0.4, "optB88-vdW": 0.49, "HSE06-D3(BJ)": 0.43, "ωB97M-V": 0.49, "spread": "0.10 eV (20%)"}, "vibrations": "calculated", "log10_prefactor_per_second_at_250_C": 12.5}}}, "inhibitor_on_the_clean_surfaces": {"W(110)": {"cell": "1.13 nm², 64 atoms before the gas, 3×3 k-points and 510 eV", "whole_molecule": {"held_by": "1 bond between its N and the face's W", "shortest_distances_Å": {"its N to the face's W": 2.28}, "bader_charge_of_the_bound_molecule_e": 0.01, "binding_energy_eV": {"r²SCAN+rVV10": -1.8, "rev-vdW-DF2": -1.6, "optB88-vdW": -1.64, "spread": "0.20 eV (11%)"}, "vibrations": "calculated", "desorption": {"log10_prefactor_per_second_at_250_C": 18.1, "log10_rate_constant_per_second": {"r²SCAN+rVV10": [-2.4, 1.5, 4.2], "rev-vdW-DF2": [0.0, 3.5, 5.8], "optB88-vdW": [-0.6, 3.0, 5.4], "spread": [2.4, 2.0, 1.6]}}}, "fastest_reaction_by_r²SCAN+rVV10_at_250_C": {"equation": "BuNH₂ → C₄H₁₀N* + H*, by C–H scission", "doubts": ["Some of these results are doubtful; see the notes after them."], "sort": "scission of one of its C–H bonds", "lengths_at_its_top_Å": {"C–H, parting": 1.48}, "bader_charge_of_the_gas's_atoms_at_its_end_e": -0.95, "reaction_energy_eV": {"r²SCAN+rVV10": -2.43, "rev-vdW-DF2": -2.06, "optB88-vdW": -1.98, "spread": "0.45 eV (19%)"}, "vibrations": "calculated", "log10_prefactor_per_second_at_250_C": 12.3, "notes_on_the_results": {"doubts": ["Its reaction energy is that of a lower form of the product, to which no way was calculated."]}}, "other_reactions": [{"equation": "BuNH₂ → C₄H₁₀N* + H*, by N–H scission", "r²SCAN+rVV10": {"reaction_energy_eV": -2.66}}]}, "SiO₂": {"cell": "1.45 nm², 101 atoms before the gas, 1×1 k-points and 540 eV", "whole_molecule": {"held_by": "1 hydrogen bond between its N and the face's H and 1 hydrogen bond between its H and the face's O", "shortest_distances_Å": {"its N to the face's H": 1.41, "its H to the face's O": 2.0}, "bader_charge_of_the_bound_molecule_e": 0.14, "binding_energy_eV": {"r²SCAN+rVV10": -1.31, "rev-vdW-DF2": -1.29, "optB88-vdW": -1.5, "HSE06-D3(BJ)": -1.35, "ωB97M-V": -1.23, "spread": "0.27 eV (21%)"}, "vibrations": "calculated", "desorption": {"log10_prefactor_per_second_at_250_C": 18.3, "log10_rate_constant_per_second": {"r²SCAN+rVV10": [3.4, 6.2, 8.2], "rev-vdW-DF2": [3.6, 6.5, 8.3], "optB88-vdW": [1.1, 4.4, 6.6], "HSE06-D3(BJ)": [2.9, 5.8, 7.8], "ωB97M-V": [4.3, 7.0, 8.8], "spread": [3.2, 2.6, 2.2]}}}, "fastest_reaction_by_r²SCAN+rVV10_at_250_C": {"equation": "OH* + BuNH₂ → C₄H₁₀N* + H₂O", "doubts": ["Some of these results are doubtful; see the notes after them."], "sort": "condensation of its N–H with the face's O–H group", "lengths_at_its_top_Å": {"N–H, parting": 1.24, "O–H, parting": 1.53, "Si–N, forming": 1.81, "H–O, forming": 1.24}, "reaction_energy_with_the_by_product_in_the_gas_eV": {"r²SCAN+rVV10": 0.26, "rev-vdW-DF2": 0.23, "optB88-vdW": 0.15, "HSE06-D3(BJ)": 0.19, "ωB97M-V": 0.23, "spread": "0.11 eV (42%)"}, "the_same_with_the_product_settled_to_a_lower_form_which_the_rates_do_not_use_eV": {"r²SCAN+rVV10": 0.15, "rev-vdW-DF2": 0.1, "optB88-vdW": -0.06, "HSE06-D3(BJ)": 0.05, "ωB97M-V": 0.1, "spread": "0.21 eV (140%)"}, "desorption_barrier_of_the_by_product_eV": {"r²SCAN+rVV10": 0.5, "rev-vdW-DF2": 0.47, "optB88-vdW": 0.53, "HSE06-D3(BJ)": 0.46, "ωB97M-V": 0.46, "spread": "0.07 eV (14%)"}, "vibrations": "calculated", "log10_prefactor_per_second_at_250_C": 12.5, "notes_on_the_results": {"doubts": ["Another proposed path, which might be lower, came to nothing in DFT."]}}, "other_reactions": [{"equation": "BuNH₂ → C₄H₁₀N* + H*, by N–H scission, opening one of the face's Si–O bonds", "r²SCAN+rVV10": {"reaction_energy_eV": -0.61}, "notes_on_the_results": {"doubts": ["At 250 °C its product mostly falls back."]}}]}}, "inhibitor_layers": {"W(110)": {"form": "a layer of C₄H₁₀N from BuNH₂, held by N–W bonds (BuNH₂ → C₄H₁₀N* + ½ H₂)", "molecules_in_the_cell": 9, "molecules_per_nm2": 6.1, "height_Å": 7.3, "bonds_to_the_face": {"N–W": {"for_each_molecule": 2.0, "mean_Å": 2.2}}, "share_of_the_face_hidden_from_above": 1.0, "widest_opening_from_above_Å": 0.0, "widest_opening_with_one_missing_Å": 0.4, "energy_of_adding_the_first_eV": {"r²SCAN+rVV10": -1.8, "rev-vdW-DF2": -1.68, "optB88-vdW": -1.74, "spread": "0.12 eV (7%)"}, "loss_by_heat": {"equation": "C₄H₁₀N* → C₄H₉N + H*", "doubts": ["Some of these results are doubtful; see the notes after them."], "reaction_energy_with_the_by_product_in_the_gas_eV": {"r²SCAN+rVV10": 1.78, "rev-vdW-DF2": 1.58, "optB88-vdW": 1.79, "spread": "0.21 eV (12%)"}, "vibrations": "calculated", "log10_rate_per_molecule_per_second": {"r²SCAN+rVV10": [1.1, 4.5, 6.3], "rev-vdW-DF2": [3.0, 5.0, 6.3], "optB88-vdW": [1.0, 3.8, 5.4], "spread": [2.0, 1.2, 0.9]}, "notes_on_the_results": {"doubts": ["The layer is crowded, in that its weakest molecule gains 0.7 eV less than a lone one in r²SCAN+rVV10. Any one molecule's loss can relieve that, so a fast loss may only thin the layer."]}}, "loss_by_H₂O": {"equation": "C₄H₁₀N* + H₂O → BuNH₂ + OH*", "doubts": ["Some of these results are doubtful; see the notes after them."], "reaction_energy_with_the_by_product_in_the_gas_eV": {"r²SCAN+rVV10": 0.2, "rev-vdW-DF2": 0.18, "optB88-vdW": 0.33, "spread": "0.15 eV (75%)"}, "vibrations": "calculated", "log10_rate_per_molecule_per_second": {"r²SCAN+rVV10": [-3.8, -2.6, -1.8], "rev-vdW-DF2": [-5.2, -3.7, -2.7], "optB88-vdW": [-4.4, -3.1, -2.2], "spread": [1.4, 1.1, 0.9]}, "notes_on_the_results": {"doubts": ["The layer is crowded, in that its weakest molecule gains 0.7 eV less than a lone one in r²SCAN+rVV10. Any one molecule's loss can relieve that, so a fast loss may only thin the layer."]}}}, "SiO₂": {"form": "a layer of C₄H₁₀N from BuNH₂, held by N–Si bonds, in place of some of the face's OH (BuNH₂ + OH* → C₄H₁₀N* + H₂O)", "molecules_in_the_cell": 5, "molecules_per_nm2": 3.4, "height_Å": 3.7, "bonds_to_the_face": {"N–Si": {"for_each_molecule": 1.0, "mean_Å": 1.7}}, "hydrogen_bonds": {"the face's O–H to its N": {"for_each_molecule": 0.2, "mean_Å": 1.83}, "its N–H to the face's O": {"for_each_molecule": 0.2, "mean_Å": 1.93}}, "share_of_the_face_hidden_from_above": 0.85, "widest_opening_from_above_Å": 2.6, "widest_opening_with_one_missing_Å": 2.5, "face's_protons_left_in_the_cell": {"O–H": 1}, "energy_of_adding_the_first_eV": {"r²SCAN+rVV10": 0.05, "rev-vdW-DF2": -0.01, "optB88-vdW": -0.16, "HSE06-D3(BJ)": -0.09, "ωB97M-V": -0.04, "spread": "0.21 eV"}, "notes_on_the_results": {"doubts": ["By r²SCAN+rVV10 this form wouldn't be taken up in 100 s at 100 Pa and then stay for a second, between 100 and 300 °C, so the layer may not form.", "At 200 °C, with the inhibitor at 100 Pa and what it gives off at 0.1 Pa, this layer's free energy is about 0.4 eV a cell above that of a layer of 1 molecule, by r²SCAN+rVV10 and a lone molecule's thermal terms. So it would fill only with more of the inhibitor, or less of that gas."]}}}, "precursor_on_a_full_layer": {"W(110)": {"note": "These take the layer as given, though r²SCAN+rVV10 doesn't show it to stay at 150 or 250 or 350 °C.", "cell": "1.48 nm², with 219 atoms in the slab and its layer, 2×2 k-points and a cutoff of 510 eV", "whole_molecule": {"held_by": "no bond or hydrogen bond, going by distances", "shortest_distances_Å": {"its Hf to an inhibitor's H": 2.76}, "height_of_its_Hf_above_the_undisturbed_layer's_highest_heavy_atom_Å": 3.3, "bader_charge_of_the_bound_molecule_e": -0.05, "binding_energy_eV": {"r²SCAN+rVV10": -0.34, "rev-vdW-DF2": -0.3, "optB88-vdW": -0.46, "spread": "0.16 eV (47%)"}, "vibrations": "estimated", "desorption": {"log10_rate_constant_per_second": {"r²SCAN+rVV10": ["at once", "at once", "at once"], "rev-vdW-DF2": ["at once", "at once", "at once"], "optB88-vdW": [12.4, "at once", "at once"]}}}}, "SiO₂": "It wasn't calculated, since this layer isn't shown to stay at any of these temperatures, by any of the methods."}, "precursor_on_a_layer_with_one_molecule_missing": {"W(110)": {"note": "These take the layer as given, though r²SCAN+rVV10 doesn't show it to stay at 150 or 250 or 350 °C.", "cell": "1.48 nm², with 204 atoms in the slab and its layer, 2×2 k-points and a cutoff of 510 eV", "whole_molecule": {"held_by": "no bond or hydrogen bond, going by distances", "shortest_distances_Å": {"its Hf to an inhibitor's H": 3.28}, "height_of_its_Hf_above_the_undisturbed_layer's_highest_heavy_atom_Å": 2.3, "bader_charge_of_the_bound_molecule_e": -0.04, "binding_energy_eV": {"r²SCAN+rVV10": -0.43, "rev-vdW-DF2": -0.37, "optB88-vdW": -0.56, "spread": "0.19 eV (44%)"}, "vibrations": "estimated", "desorption": {"log10_rate_constant_per_second": {"r²SCAN+rVV10": [12.7, "at once", "at once"], "rev-vdW-DF2": ["at once", "at once", "at once"], "optB88-vdW": [11.2, 12.2, 12.9]}}}}, "SiO₂": "It wasn't calculated, since this layer isn't shown to stay at any of these temperatures, by any of the methods."}, "comparison": {"about": "These are calculated steps on ideal slabs, and no forecast of whether or where a film grows, even where the methods agree. A rule that we built on such steps called 22 of 50 published cases of selective deposition rightly (44%), where always saying “no selectivity” gets 25. What follows comes from the same states as the rates above. The precursor's uptake is how often an empty site gains it for at least a second. Where the bound molecule stays that long, every collision is assumed to count, less any that a calculated saddle before that state turns back. Otherwise it's the collisions times the chance of its likeliest reaction that leaves its central atom there. It has a range where a product can fall back or carry that atom off, or where the whole molecule, if it ignored its neighbours, would fill most sites but leaves within a second, as the further step that uses that state up takes a second or no time. Where r²SCAN+rVV10 has a by-product leave within that second, its calculated exit is the further step, and gives no range. By our own criterion the inhibitor stays where a lone molecule takes the layer's form within 100 s at 100 Pa, and then can't return to the gas within a second. A form that loses an H to a metal, or an acidic one to a bare metallic nitride's N or a metal's adsorbed O (whose hop to the metal is assumed), stays instead unless it's over 0.2 eV uphill in free energy, with that H adsorbed or gone as H₂ at 0.1 Pa, and always where we lack the H's energy. The layer is then taken to be complete, unless heat removes one of its molecules, or takes one over the top of a scission on a metal (other than a β hydrogen's), within a second, which may only thin it, and the precursor then has no rate. Nor has it where a form that wouldn't last crosses such a top, or loses one of two fragments other than H, sooner than it returns to the gas. Otherwise, where no form stays the surface is taken to be clean, though a few molecules may still break there, and where only another form does, whose layer wasn't calculated, the precursor has no rate. A layer is full by our own cut-off on what a further molecule gains, and a missing molecule's site is as it was before the inhibitor came. Further bonds, cross-links and reactions of a molecule's leftover ligands are left out, and only a few sorts of loss were searched. A form that has given off a by-product is assumed not to return, though on a hydroxylated oxide it might, by taking a neighbouring OH's proton.", "the_inhibitor's_fate": {"W(110)": {"r²SCAN+rVV10": ["thins or decomposes", "thins or decomposes", "thins or decomposes"], "rev-vdW-DF2": ["thins or decomposes", "thins or decomposes", "thins or decomposes"], "optB88-vdW": ["thins or decomposes", "thins or decomposes", "thins or decomposes"]}, "SiO₂": {"r²SCAN+rVV10": ["reacts too slowly to stay", "reacts too slowly to stay", "reacts too slowly to stay"], "rev-vdW-DF2": ["reacts too slowly to stay", "reacts too slowly to stay", "reacts too slowly to stay"], "optB88-vdW": ["reacts too slowly to stay", "reacts too slowly to stay", "reacts too slowly to stay"], "HSE06-D3(BJ)": ["reacts too slowly to stay", "reacts too slowly to stay", "reacts too slowly to stay"], "ωB97M-V": ["reacts too slowly to stay", "reacts too slowly to stay", "reacts too slowly to stay"]}}, "log10_of_the_precursor's_uptake_on_W(110)_over_that_on_SiO₂": {"without the inhibitor": {"r²SCAN+rVV10": [0.0, 0.0, 0.0], "rev-vdW-DF2": [0.1, 0.4, 1.0], "optB88-vdW": [0.0, 0.0, 0.1], "spread": [0.1, 0.4, 1.0]}}, "at_250_C": {"the inhibitor": "By r²SCAN+rVV10, on W(110) the inhibitor thins or decomposes, and on SiO₂ it reacts too slowly to stay. On W(110) heat removes a better-held molecule of the layer in about 10^-5 s (C₄H₁₀N* → C₄H₉N + H*, +1.8 eV), which may only thin it, as it's crowded. What that leaves can differ from the calculated gap. On W(110) H₂O removes a better-held molecule of the layer in about 10^3 s (C₄H₁₀N* + H₂O → BuNH₂ + OH*, +0.2 eV), which may only thin it, as it's crowded. What that leaves can differ from the calculated gap. On W(110) the layer's form comes from scission of its N–H bond, but a lone molecule mostly reacts by scission of one of its C–H bonds, from which no way to that form was calculated. On SiO₂ the inhibitor would react in about 10^4.1 s, so a longer dose or a slightly lower barrier would leave some of it.", "without the inhibitor": "By r²SCAN+rVV10, on W(110) the precursor binds by 3.1 eV and stays, and is assumed to be taken up at every collision, which is an upper limit, as any barrier on its way in is left out. On SiO₂ the precursor is taken up by reacting (O–H* + HfCl₄ → O–HfCl₃* + HCl), at about 10^4 s⁻¹. Its calculated uptake is within tenfold on the two by all 3 methods. It's over 1 s⁻¹ on both by all 3 methods."}}}